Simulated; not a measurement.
{"material": "amorphous SiO₂/largely crystalline HfO₂ with an oxide layer of 50% Dy and 50% La", "family": "dipole layers between amorphous silica and largely crystalline hafnia", "design": {"dopant": "La", "codopant": "Dy", "share": 50}, "added_cations_1e14_per_cm2": {"Dy": 3.63, "La": 3.63}, "method": "Learned potentials made this structure. NEP89 quenched the two films, and PET-MAD relaxed them, and then, with every mass set to 25 u, melted the middle of the stack at 5000 K, held it at 3200 K for 4.5 ps, cooled it to 1400 K in 9 ps and then to 100 K, and relaxed it. r²SCAN in our DFT code at 500 eV (PAW, Γ point, dipole correction) then relaxed it for up to 12 steps, towards 0.12 eV/Å. Atoms tagged 0 stayed where the potentials put them, and those tagged 2 moved as one body. The undoped stacks' and crystalline oxides' values were calculated beforehand in our DFT code, with the same PAW files. A threshold shift is the vacuum step of a blank, which is the same stack with a layer of HfO₂, less this stack's. The learned potential is poor for open 4f shells, so it melted Y in place of Dy, and only the DFT relaxation tells the two apart. There Dy is trivalent, with its 4f electrons held in the core, so their levels are left out of the gap.", "check_against_measurements": "This method missed its check: for six elements, differences between mean shifts were 0.32 V off, where 0.25 was allowed and predicting no change gives 0.44. That supports a large change's direction, and not its size. The other quantities are unchecked. Measured with Dy alone, in other stacks: about −0.25 V from a 1 nm cap, of which an unknown share reached the interface (Van Elshocht et al., Journal of Vacuum Science and Technology B 27, 209, 2009).", "limits": "There is no silicon channel, gate metal or fixed charge, and the layer was put at the interface by hand. The potentials have no explicit long-range electrostatics. PET-MAD's energies favour large dipoles more than r²SCAN's do, so it probably exaggerates differences between layers. The slab's free faces can set its gap. The melt's height is fixed by an assumed volume for each oxide, which the added thickness mostly repeats.", "note": "This is one small glass. Its step scatters from glass to glass by 0.6 to 1.2 V, depending on the layer, so only the mean of many is a prediction. A state's shares are as our DFT code divides it among the atoms, and another division would give other shares.", "caution": "Some of these results are doubtful; see the notes after them.", "zero_of_the_shifts": "The blank only adds HfO₂ to HfO₂, which should shift nothing, yet its vacuum step lies 0.26 ± 0.05 V from that of the stack with no layer, for an unknown cause. So the zero of these shifts is unsure by about that much, and those from the blank were mostly more negative than the measured ones.", "threshold_shift_of_all_cells_V": {"mean": -0.479, "standard_error": 0.073, "cells": 128, "mean_from_the_stack_with_no_layer": -0.215}, "r2SCAN": {"vacuum_step_hafnia_less_silica_eV": -0.775, "slab_gap_eV": 4.076, "highest_filled_state_shares": {"O": 0.96, "Si": 0.0, "Hf": 0.04, "La": 0.0, "Dy": 0.0}, "lowest_empty_state_shares": {"O": 0.38, "Si": 0.0, "Hf": 0.53, "La": 0.08, "Dy": 0.01}, "threshold_shift_V": -0.784, "largest_force_left_eV_per_angstrom": 0.395, "dopants": {"Dy": {"effective_coordination_number": 5.2, "oxygen_bond_angstrom": 2.257, "share_of_its_oxygens_on_Si": 0.53, "share_of_its_oxygens_on_Hf": 0.47}, "La": {"effective_coordination_number": 5.9, "oxygen_bond_angstrom": 2.453, "share_of_its_oxygens_on_Si": 0.39, "share_of_its_oxygens_on_Hf": 0.7}}, "Si_O_Si_bridges": 40, "oxygens_on_one_Si": 16, "O_O_bonds": 0}, "structure_from_the_learned_potentials": {"cell_angstrom": [10.5, 10.5, 29.0], "elements": "O O Si O O O O Si Si O O Si O O O Si O O Si Si Si O O Si O O O Si O O Si Si O O O O O Si Si O O O Si Si O O Si O O Si O O O O O O O O O Si O Si Si O O O O Si Si O O Si O Hf O Hf O Hf Hf O O Hf Hf O O O O Hf O O O O O O O Hf O Hf O Hf O Hf O O Hf O O Hf O O O Hf O Hf O O O O O Hf O O O Hf O O O O Hf Hf O Hf Hf Hf O O O Hf O O O O O Hf O O O La La O Dy O O O O O Dy O La O La Dy Dy O", "tags": "01110100010100111001001000001100110001001010111011101010000110101111011111221112112122221122211211111212211122222222111112111212122112122221122211111111111111111111", "positions_angstrom": [[2.293, 9.936, 6.99], [7.817, 0.771, 9.856], [2.742, 10.407, 13.005], [4.38, 2.855, 14.767], [10.026, 10.475, 7.196], [1.376, 6.894, 12.278], [7.614, 9.796, 5.887], [3.198, 8.731, 6.396], [0.568, 2.601, 8.464], [1.753, 3.548, 14.727], [9.346, 1.275, 5.099], [5.423, 9.91, 11.909], [1.461, 1.271, 8.471], [9.196, 4.045, 5.23], [10.02, 0.778, 11.17], [6.814, 5.921, 9.532], [9.009, 7.376, 14.186], [6.15, 9.936, 8.042], [1.002, 10.329, 7.89], [2.856, 2.399, 14.98], [3.392, 6.002, 7.272], [3.493, 7.612, 7.549], [10.204, 4.969, 11.449], [0.441, 7.893, 5.596], [5.853, 1.203, 6.081], [0.282, 7.858, 7.237], [1.754, 5.787, 7.339], [6.083, 5.442, 6.538], [7.324, 7.306, 10.124], [5.412, 10.493, 10.393], [0.398, 6.431, 8.048], [9.341, 2.633, 6.019], [5.556, 5.307, 10.392], [3.859, 3.399, 10.55], [2.081, 8.043, 5.324], [0.166, 2.857, 6.922], [4.703, 9.292, 5.914], [2.961, 4.307, 9.557], [6.062, 10.117, 6.426], [10.09, 9.16, 5.015], [4.545, 5.055, 12.749], [6.029, 2.026, 8.542], [1.942, 6.997, 16.241], [9.2, 10.286, 5.79], [0.732, 9.575, 9.357], [1.542, 3.696, 9.106], [0.307, 9.869, 10.894], [9.614, 5.577, 7.452], [8.596, 2.805, 11.606], [5.015, 4.173, 11.423], [9.701, 2.577, 9.283], [6.267, 6.156, 7.981], [2.437, 5.496, 10.567], [4.55, 5.86, 6.071], [5.944, 3.109, 12.191], [10.116, 6.56, 5.084], [7.469, 5.895, 5.765], [5.995, 3.833, 6.542], [8.076, 2.392, 6.999], [6.335, 0.556, 9.216], [5.1, 8.323, 12.111], [9.087, 5.544, 5.875], [8.973, 1.737, 10.417], [3.85, 4.76, 8.242], [2.42, 1.052, 14.123], [2.715, 9.007, 13.828], [1.653, 10.125, 11.836], [0.917, 5.978, 11.016], [6.465, 2.39, 7.024], [7.994, 4.798, 9.911], [0.381, 6.653, 9.624], [8.608, 4.483, 11.408], [6.298, 4.63, 20.283], [8.202, 2.371, 16.772], [4.675, 0.574, 21.976], [8.167, 1.835, 23.555], [0.224, 0.928, 19.612], [1.141, 5.37, 19.772], [5.925, 3.919, 14.08], [6.413, 2.986, 23.984], [4.453, 4.917, 17.859], [4.838, 0.434, 19.772], [9.913, 4.421, 22.452], [2.58, 1.869, 16.524], [4.674, 5.823, 21.97], [9.92, 0.545, 23.929], [1.164, 0.579, 21.971], [4.669, 7.083, 23.552], [3.056, 7.552, 17.33], [8.815, 2.534, 18.942], [9.923, 8.236, 23.982], [8.171, 8.551, 22.169], [4.672, 8.55, 22.163], [5.059, 10.31, 17.838], [8.598, 5.993, 18.515], [4.668, 1.836, 23.555], [7.41, 2.766, 14.779], [4.836, 6.527, 16.739], [3.075, 6.506, 15.133], [4.615, 3.741, 19.434], [6.007, 5.626, 15.293], [1.165, 1.836, 23.554], [8.092, 0.208, 18.117], [1.164, 3.303, 22.162], [1.166, 7.086, 23.549], [7.665, 0.416, 15.741], [9.94, 10.332, 14.317], [0.664, 3.814, 16.355], [6.424, 0.545, 23.926], [4.667, 3.297, 22.16], [2.917, 5.794, 23.914], [9.92, 9.673, 22.455], [8.163, 5.829, 21.972], [2.916, 4.416, 22.45], [8.165, 3.302, 22.164], [1.159, 5.826, 21.969], [7.11, 3.793, 17.59], [3.34, 1.955, 19.275], [1.44, 10.105, 17.837], [1.156, 9.275, 19.676], [4.231, 0.29, 12.572], [2.917, 8.233, 23.98], [1.189, 3.748, 18.333], [1.558, 1.726, 18.394], [9.928, 4.584, 20.354], [6.418, 5.794, 23.928], [1.003, 7.31, 19.391], [6.417, 8.235, 23.985], [6.669, 9.439, 16.891], [6.423, 9.669, 22.458], [8.175, 0.578, 21.973], [8.689, 0.788, 19.856], [8.027, 4.307, 19.338], [6.416, 4.42, 22.454], [5.872, 2.084, 19.663], [9.915, 2.987, 23.982], [2.917, 0.544, 23.922], [8.169, 7.083, 23.556], [2.916, 2.985, 23.98], [2.926, 4.568, 20.31], [9.644, 9.358, 20.292], [1.17, 8.553, 22.158], [9.914, 5.795, 23.924], [2.92, 9.669, 22.455], [10.313, 1.828, 16.789], [7.764, 5.176, 12.595], [9.878, 8.758, 11.605], [7.846, 7.748, 19.704], [7.631, 7.654, 12.287], [1.046, 8.298, 15.808], [3.528, 6.984, 12.99], [6.886, 10.132, 12.596], [6.188, 7.489, 17.865], [0.918, 5.817, 16.636], [5.293, 8.618, 15.681], [9.277, 4.058, 16.069], [0.296, 8.409, 13.622], [6.522, 9.785, 20.308], [3.3, 9.774, 16.222], [2.986, 9.765, 20.28], [8.318, 6.231, 16.089], [9.909, 10.02, 16.459], [8.219, 0.976, 13.634], [8.476, 8.429, 17.009]]}, "structure_after_r2SCAN": {"cell_angstrom": [10.5, 10.5, 29.0], "elements": "O O Si O O O O Si Si O O Si O O O Si O O Si Si Si O O Si O O O Si O O Si Si O O O O O Si Si O O O Si Si O O Si O O Si O O O O O O O O O Si O Si Si O O O O Si Si O O Si O Hf O Hf O Hf Hf O O Hf Hf O O O O Hf O O O O O O O Hf O Hf O Hf O Hf O O Hf O O Hf O O O Hf O Hf O O O O O Hf O O O Hf O O O O Hf Hf O Hf Hf Hf O O O Hf O O O O O Hf O O O La La O Dy O O O O O Dy O La O La Dy Dy O", "tags": "01110100010100111001001000001100110001001010111011101010000110101111011111221112112122221122211211111212211122222222111112111212122112122221122211111111111111111111", "positions_angstrom": [[2.293, 9.936, 6.99], [7.805, 0.766, 9.829], [2.754, 10.497, 12.915], [4.551, 2.937, 14.636], [10.026, 10.475, 7.196], [1.38, 6.886, 12.258], [7.614, 9.796, 5.887], [3.198, 8.731, 6.396], [0.568, 2.601, 8.464], [1.942, 3.774, 14.48], [9.346, 1.275, 5.099], [5.438, 9.916, 11.863], [1.461, 1.271, 8.471], [9.196, 4.045, 5.23], [9.992, 0.765, 11.136], [6.814, 5.923, 9.527], [8.982, 7.527, 14.165], [6.15, 9.936, 8.042], [1.002, 10.329, 7.89], [2.994, 2.583, 14.778], [3.392, 6.002, 7.272], [3.493, 7.612, 7.549], [10.188, 4.972, 11.452], [0.441, 7.893, 5.596], [5.853, 1.203, 6.081], [0.282, 7.858, 7.237], [1.754, 5.787, 7.339], [6.083, 5.442, 6.538], [7.328, 7.294, 10.133], [5.36, 10.495, 10.348], [0.398, 6.431, 8.048], [9.341, 2.633, 6.019], [5.538, 5.293, 10.33], [3.835, 3.376, 10.522], [2.081, 8.043, 5.324], [0.166, 2.857, 6.922], [4.703, 9.292, 5.914], [2.948, 4.302, 9.545], [6.062, 10.117, 6.426], [10.09, 9.16, 5.015], [4.561, 5.066, 12.673], [6.029, 2.026, 8.542], [2.046, 7.124, 16.265], [9.2, 10.286, 5.79], [0.734, 9.558, 9.329], [1.527, 3.705, 9.095], [0.333, 9.882, 10.865], [9.614, 5.577, 7.452], [8.608, 2.798, 11.569], [5.002, 4.164, 11.36], [9.69, 2.579, 9.256], [6.267, 6.156, 7.981], [2.429, 5.487, 10.557], [4.55, 5.86, 6.071], [5.979, 3.118, 12.078], [10.116, 6.56, 5.084], [7.469, 5.895, 5.765], [5.995, 3.833, 6.542], [8.076, 2.392, 6.999], [6.316, 0.558, 9.208], [5.096, 8.335, 12.078], [9.087, 5.544, 5.875], [8.96, 1.731, 10.375], [3.85, 4.76, 8.242], [2.499, 1.203, 13.992], [2.674, 9.099, 13.744], [1.722, 10.24, 11.696], [0.91, 5.966, 11.01], [6.465, 2.39, 7.024], [7.988, 4.795, 9.906], [0.377, 6.644, 9.62], [8.599, 4.47, 11.394], [6.431, 5.039, 19.986], [8.336, 2.674, 16.581], [4.785, 1.044, 21.65], [8.277, 2.306, 23.229], [0.229, 1.09, 19.248], [1.235, 5.625, 19.204], [6.107, 4.024, 13.922], [6.523, 3.457, 23.658], [4.572, 5.103, 17.574], [4.952, 0.817, 19.457], [10.023, 4.892, 22.127], [2.603, 2.159, 16.341], [4.784, 6.294, 21.644], [10.03, 1.015, 23.603], [1.274, 1.049, 21.646], [4.779, 7.553, 23.226], [3.223, 7.798, 17.184], [8.924, 2.792, 18.785], [10.033, 8.707, 23.656], [8.28, 9.022, 21.843], [4.782, 9.021, 21.838], [5.127, 10.587, 17.557], [8.864, 6.242, 18.37], [4.778, 2.306, 23.229], [7.521, 2.763, 14.681], [4.934, 6.724, 16.462], [3.061, 6.605, 15.055], [4.728, 4.098, 19.229], [6.095, 5.789, 15.027], [1.275, 2.307, 23.228], [8.004, 0.776, 17.63], [1.274, 3.773, 21.836], [1.276, 7.557, 23.223], [7.746, 0.124, 15.282], [10.16, 10.415, 14.144], [0.826, 3.872, 16.137], [6.534, 1.016, 23.601], [4.777, 3.768, 21.834], [3.026, 6.264, 23.588], [10.03, 10.144, 22.13], [8.273, 6.299, 21.646], [3.026, 4.887, 22.124], [8.274, 3.772, 21.838], [1.269, 6.297, 21.643], [7.408, 4.251, 17.317], [3.497, 2.31, 19.097], [1.546, 10.312, 17.534], [1.217, 9.516, 19.417], [4.287, 0.307, 12.563], [3.027, 8.704, 23.654], [1.137, 3.743, 18.16], [1.749, 1.875, 18.251], [10.099, 4.914, 20.066], [6.528, 6.264, 23.602], [1.1, 7.621, 19.07], [6.527, 8.706, 23.66], [6.752, 9.618, 16.688], [6.533, 10.139, 22.132], [8.285, 1.049, 21.647], [8.649, 0.985, 19.498], [8.207, 4.561, 19.184], [6.526, 4.891, 22.128], [6.022, 2.454, 19.326], [10.025, 3.458, 23.656], [3.027, 1.015, 23.596], [8.279, 7.554, 23.23], [3.026, 3.456, 23.654], [2.991, 4.967, 19.954], [9.68, 9.621, 19.961], [1.279, 9.024, 21.832], [10.024, 6.265, 23.598], [3.03, 10.14, 22.129], [10.336, 2.024, 16.444], [7.742, 5.117, 12.606], [9.938, 8.758, 11.584], [7.941, 7.948, 19.498], [7.612, 7.69, 12.303], [0.96, 8.231, 15.795], [3.526, 6.984, 12.922], [6.941, 10.126, 12.443], [6.34, 7.567, 17.59], [1.324, 5.838, 16.959], [5.339, 8.733, 15.504], [9.516, 4.375, 15.783], [0.345, 8.417, 13.604], [6.738, 10.244, 19.948], [3.389, 9.958, 16.025], [3.055, 10.201, 19.948], [8.346, 6.404, 16.1], [9.965, 10.215, 16.289], [8.361, 0.954, 13.451], [8.56, 8.733, 17.182]]}, "notes_on_the_results": {"known_limit": "Where our DFT code holds a lanthanide's 4f shell in the core, it uses pslibrary's PAW files with an added f projector. That projector was set by agreement with VASP, so a repeat in VASP isn't wholly independent. "}, "run_times": ["melt and quench of 2 cells with the learned potential PET-MAD, 64 runs (164 atoms): 2,774 to 5,912 s each on 4 vCPUs (AMD EPYC, Intel Xeon).", "r²SCAN relaxation in our DFT code, 128 runs (164 atoms): 111 to 2,070 s each on 16 vCPUs (AMD EPYC, Intel Xeon).", "HSE06 single point in our DFT code, 4 runs (164 atoms): 469 to 1,177 s each on 16 vCPUs (AMD EPYC, Intel Xeon)."]}